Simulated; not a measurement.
{"formula": "Y2S3", "space_group": "P2_1/m", "property": "each d shell's own U and V, and the gap and moments with them", "method": {"name": "linear response for U and V in r²SCAN, starting from the crystal as relaxed in r²SCAN", "program": "dft", "settings": {"element": "Y"}, "run_in": "r²SCAN+U+V", "as_run": ["The DFT code calculated U and V by linear response in r²SCAN, without spin and with no atom moved, and repeated that until they were self-consistent."], "by_quantity": ["band gap: r²SCAN with its own U and V"], "in_general": "U, the repulsion within a d shell, and V, that with the ligands' p shells, come from their occupations' response to shifted levels, self-consistently in r²SCAN, on the ground state's structure and magnetic order. A U belongs to its functional and orbitals, here the 2+ ions'. Gaps missed measured ones by 0.4 eV on average in chlorides, bromides and chalcogenides, and 1 in oxides. MnF₂'s is over 3 eV too narrow. The DFT code calculates the states, their responses and each U and V. Our own scripts take means, gaps and orbitals' shares from its outputs, and the middle of any V that it gives only as a range.", "caveats": ["U and V are calculated, but the orbitals on which they act were chosen here partly for giving gaps nearer to some measured ones, perhaps including this crystal's."]}, "notes": ["The DFT code calculated U and V by linear response in r²SCAN, without spin and with no atom moved, and repeated that until they were self-consistent."], "values": {"mean_U_by_linear_response_in_r²SCAN_in_eV": 2.65, "mean_V_to_the_ligands_by_linear_response_in_r²SCAN_in_eV": 0.46, "band_gap_by_r²SCAN+U+V_in_eV": 2.6, "band_gap_by_r²SCAN+U_with_its_own_U_and_no_V_in_eV": 2.49, "largest_moment_of_an_atom_by_r²SCAN+U+V_in_μB": 0}, "structure": {"cell": {"a": 10.201, "b": 4.033, "c": 17.646, "beta": 98.63}, "sites": [["Y", "2e", 0.013, 0.25, 0.101], ["Y", "2e", 0.3112, 0.25, 0.4798], ["Y", "2e", 0.3126, 0.25, 0.7796], ["Y", "2e", 0.3757, 0.25, 0.0699], ["Y", "2e", 0.6702, 0.25, 0.7185], ["Y", "2e", 0.9513, 0.25, 0.3852], ["S", "2e", 0.1323, 0.25, 0.9687], ["S", "2e", 0.1816, 0.25, 0.3184], ["S", "2e", 0.2306, 0.25, 0.6273], ["S", "2e", 0.4484, 0.25, 0.9248], ["S", "2e", 0.4928, 0.25, 0.2319], ["S", "2e", 0.5491, 0.25, 0.5757], ["S", "2e", 0.7897, 0.25, 0.8687], ["S", "2e", 0.8619, 0.25, 0.2177], ["S", "2e", 0.8844, 0.25, 0.5327]], "relaxed_in": "r²SCAN", "starting_structure": "a measured one from the Crystallography Open Database"}, "notes_on_the_results": {"notes": ["U: Y1 2.68, Y2 2.60, Y3 2.71, Y4 2.59, Y5 2.74 and Y6 2.60 eV. V: Y–S 0.54 eV at 2.63 Å and 0.33 to 0.42 eV at 2.96 Å, with 0.38 to 0.57 eV at lengths between.", "Raising the d levels of one Y atom drives electrons out of its shell at 0.241 per eV with the potential held, and at 0.153 once the other electrons have responded, on average over the Y atoms. U is roughly the difference of those two rates' reciprocals.", "Occupations of the natural d orbitals, out of 1: Y1, 1.22 electrons, 0.20 × 2, 0.07 × 3 of each spin; Y2, 1.28 electrons, 0.19, 0.17, 0.14, 0.07 × 2 of each spin; Y3, 1.22 electrons, 0.21 × 2, 0.07 × 3 of each spin. The other atoms' are left out.", "Band gap: U and V give 2.60 eV, the same U alone gives 2.49 eV, and plain r²SCAN gives 1.87 eV.", "Within 0.3 eV of the k-mesh's band edges, the valence band is 94% S p and 3% Y d, and the conduction band 79% Y d, 4% S p and 16% other orbitals. Here d is counted on the 2+ ions' orbitals, and the other orbitals are all the rest, such as s bands and the other cations' empty shells."]}, "run_times": {"this_calculation": ["r²SCAN+U+V self-consistent Hubbard parameters by DFPT with ground states and bands (30 atoms, 6 k-points, 2-point q-mesh): 8.5 min on 32 vCPUs (AMD EPYC)."]}}